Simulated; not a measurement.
{"formula": "W3Si4", "space_group": "I4/mmm", "property": "surface energy and work function", "of": {"face": "(0 0 1)", "terminations": ["Si, with W at 1.31 Å beneath it as cut", "Si, with W at 1.23 Å beneath it as cut"]}, "method": {"name": "r²SCAN on a slab", "program": "dft", "known_error": "In our r²SCAN tests, work functions were 0.2 eV too low on average and up to 0.7 (37 faces of 16 crystals), and five elements' mean surface energies within 21% of measurement; compounds' are untested."}, "notes": ["The surface stress is rough: in our test on one face of a metal, it went from 0.8 to 1.9 N/m with the mesh and the thickness.", "The slab's two sides differ, so its energy and stress are their means, and any pair of numbers is in the order of the terminations.", "The slab is bare and stoichiometric. A learned potential (PET-OMat) chose its cut and starting positions, from which r²SCAN relaxed it, with its middle held. A reconstruction may have been missed, and no other thickness was tried.", "The values leave out spin–orbit coupling."], "structure": {"cell": {"a": 3.183, "c": 18.991}, "sites": [["W", "2a", 0, 0, 0], ["W", "4e", 0, 0, 0.2949], ["Si", "4e", 0, 0, 0.1405], ["Si", "4e", 0, 0, 0.4312]], "relaxed_in": "r²SCAN", "starting_structure": "a calculated one from the Alexandria database", "slab": {"atoms": 14, "thickness_A": 19.0, "surface_cell": {"a": 3.18, "b": 3.18, "gamma": 90.0}}}, "values": {"mean_surface_energy_J_per_m2": 2.61, "work_function_eV": [4.52, 4.29], "mean_tensile_surface_stress_averaged_over_directions_N_per_m": -0.1, "outer_atoms_move_out_from_slab_middle_A": [{"Si": -0.09}, {"Si": -0.12}]}, "ground_state": {"method": "r²SCAN", "program": "dft", "energy_above_hull_meV_per_atom": 0, "magnetic_order": "none"}, "notes_on_the_results": {"notes": ["The cut breaks 39.5 Si–Si (2.63 Å) and 19.7 W–Si (2.59 to 2.67 Å) bonds per nm², for the two new faces together."]}, "run_times": {"this_property": ["The learned potential PET-OMat, first guess at the structure, which DFT may not use (7 atoms): 9 s on 4 vCPUs (AMD EPYC).", "The learned potential PET-OMat, screening and relaxations of candidate slabs, 3 runs (at most 112 atoms): from 33 s (1 face) to 2.1 min (14 faces) on 16 vCPUs (AMD EPYC), summing to 3.5 min.", "r²SCAN relaxation in a fixed cell, 2 runs (cell with vacuum): 16 s (14 atoms, 144 k-points, 4 steps) and 2.3 min (35 atoms, 32 k-points, 7 steps) on 4 vCPUs.", "r²SCAN single point, 2 runs: 4 s (7 atoms, 2,088 k-points) and 4 s (35 atoms, 72 k-points, cell with vacuum) on one H100 GPU.", "r²SCAN single point, 2 runs: 18 s (7 atoms, 2,023 k-points) and 47 s (14 atoms, 289 k-points, cell with vacuum) on 4 vCPUs (AMD EPYC).", "r²SCAN relaxation in a fixed cell (28 atoms, 48 k-points, cell with vacuum, 6 steps): 36 s on 16 vCPUs (AMD EPYC).", "r²SCAN single point (28 atoms, 102 k-points, cell with vacuum): 39 s on 16 vCPUs (AMD EPYC).", "r²SCAN single point (7 atoms, 2,142 k-points): 48 s on 4 vCPUs (AMD EPYC).", "Together these used 94 vCPU-minutes and 8 s of an H100.", "These runs were for 3 cuts of its faces together."]}}